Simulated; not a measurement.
{"formula": "La5Sn3N", "space_group": "C2/m", "property": "electric field gradients and quadrupole couplings", "method": {"name": "r²SCAN", "program": "dft", "known_error": "In our tests on 74 crystals, 83 quadrupole couplings of various elements lay typically 10% from the measured ones, and within 25% four times in five, though small ones can be far off."}, "notes": ["The gradients are for atoms at rest. Vzz is the tensor's principal value of largest size. A coupling is the size of eQVzz/h, for the isotope's tabulated quadrupole moment Q (Stone, IAEA, INDC(NDS)-0833, 2021). A site's number counts its element's sites in the structure's order.", "Spin–orbit coupling is left out, which can move the gradients at and beside Sn. In our tests it moved some heavy elements' by next to nothing, and Bi's in Bi₂Se₃ by over half."], "caution": "Some of these results are doubtful; see the notes after them.", "structure": {"cell": {"a": 9.441, "b": 16.335, "c": 6.93, "beta": 89.68}, "sites": [["La", "4g", 0, 0.3233, 0], ["La", "4h", 0, 0.3435, 0.5], ["La", "4i", 0.2137, 0, 0.238], ["La", "8j", 0.1076, 0.1073, 0.7438], ["Sn", "4i", 0.4059, 0, 0.7743], ["Sn", "8j", 0.2026, 0.2026, 0.2623], ["N", "2a", 0, 0, 0], ["N", "2c", 0, 0, 0.5]], "relaxed_in": "r²SCAN", "starting_structure": "a guess, made by putting other elements into another crystal's structure, and relaxing or resizing it with learned potentials"}, "values": {"sites": {"La1": {"Vzz_1e21_V_per_m2": 5.89, "asymmetry": 0.2, "isotope": "139La", "quadrupole_coupling_size_MHz": 29.3, "highest_NQR_line_MHz": 6.26}, "La2": {"Vzz_1e21_V_per_m2": 6.09, "asymmetry": 0.09, "isotope": "139La", "quadrupole_coupling_size_MHz": 30.4, "highest_NQR_line_MHz": 6.5}, "La3": {"Vzz_1e21_V_per_m2": -3.67, "asymmetry": 0.99, "isotope": "139La", "quadrupole_coupling_size_MHz": 18.3, "highest_NQR_line_MHz": 3.5}, "La4": {"Vzz_1e21_V_per_m2": -3.7, "asymmetry": 0.96, "isotope": "139La", "quadrupole_coupling_size_MHz": 18.4, "highest_NQR_line_MHz": 3.56}, "Sn1": {"Vzz_1e21_V_per_m2": 11.8, "asymmetry": 0.18}, "Sn2": {"Vzz_1e21_V_per_m2": 11.1, "asymmetry": 0.31}, "N1": {"Vzz_1e21_V_per_m2": -0.59, "asymmetry": 0.03, "Vzz_axis": "towards a neighbouring La", "isotope": "14N", "quadrupole_coupling_size_MHz": 0.293, "highest_NQR_line_MHz": 0.222}, "N2": {"Vzz_1e21_V_per_m2": 0.48, "asymmetry": 0.06, "Vzz_axis": "at 89° to its shortest bond (to La)", "isotope": "14N", "quadrupole_coupling_size_MHz": 0.236, "highest_NQR_line_MHz": 0.181}}}, "ground_state": {"method": "r²SCAN", "program": "dft", "energy_above_hull_meV_per_atom": 7, "magnetic_order": "none"}, "notes_on_the_results": {"notes": ["By Löwdin's projections, N1's p orbital along the axis of Vzz holds 1.38 electrons, and the two across it 1.37 each on average; N2's p orbital along the axis of Vzz holds 1.37 electrons, and the two across it 1.37 each on average. These counts move charge from anions to cations, so they compare only between sites with like neighbours, and to about 0.03 electron. In our tests an imbalance of under 0.2 electron followed the gradient poorly.", "At La1, La2, La3, La4, Sn1 and Sn2, a coarser mesh of k-points may change the gradient by up to a quarter, or by 0.04 × 10²¹ V/m² where it is small.", "Where the asymmetry is near 1, Vzz's sign and axis say little."]}, "run_times": {"this_property": ["r²SCAN single point with electric field gradients, 2 runs (18 atoms): 25 s (360 k-points) and 38 s (162 k-points) on 16 vCPUs.", "r²SCAN single point (18 atoms, 162 k-points): 28 s on 16 vCPUs (AMD EPYC).", "Together these used 24 vCPU-minutes."]}}